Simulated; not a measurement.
{"material": "K(110) on ZrO₂(101) (tetragonal zirconia structure)", "family": "metal films on oxides and halides", "design": {"metal": "K(110)", "substrate": "t-ZrO2(101)"}, "interface": "K(110) on ZrO₂(101) (tetragonal zirconia structure)", "metal_structure": "bcc", "model": "A clean film on a clean face, at 0 K. It is strained to a common cell with at least six of its atoms to a layer, and never to a smaller one or a multiple of that, even where the two lattices match, so it usually meets the face at many different sites. The work of adhesion is the work to part them, or twice the metal's surface energy if that is less. The contact angle follows from it by the Young–Dupré equation.", "method": "r²SCAN+rVV10 with PAW at 450 eV, in the DFT code. The learned potential PET-MAD searched for the face's reconstruction and the film's placing, and DFT relaxed the lowest that it found, with the ceramic's lower half held and the film's outer layers rigid. There is no dipole correction. Each material's crystal and surface energy, and an insulator's band edges, were calculated once beforehand, and aren't among this design's timed runs.", "check_against_measurements": {"summary": "The work of adhesion was compared with published wetting, mostly read at second hand (Harding 1970, Ogino 1973, Li 1992, Gladkikh 2015, and others). Nearly all is of liquid drops, whose works were divided by 0.78, the median ratio of the liquids' measured tensions to the calculated surface energies. On 46 pairs, changes were 0.73 J/m² off, against 0.84 for predicting none, but changes of substrate alone were no better than predicting none, and Fe, Co and Ni on silica came out about 1 J/m² too low. So the least change is supported only for a change of metal. A single contact angle, fitted to all pairs, does better, at 0.60. Pairs that reacted in the laboratory were left out, though some are allowed here, such as Ti on MgO. The angle was not scored, and the height and the barrier are unchecked. Three pairs that were found later, on Y₂O₃ and BaTiO₃, were missed by 0.4 to 0.6 J/m², and leave those figures nearly as they are. Only 16 of the listed crystals were compared, so the rest are unchecked, as are films of Sb, Bi and compounds.", "properties": {"work of adhesion": {"bar": "missed, with an error in a change of 0.73 J/m² where at most 0.45 was allowed, and 73% of signs right where 80% were needed", "least_change_taken_as_resolved": "0.8 J/m²"}}, "failed": {"a work of adhesion's change between two substrates": "an error in a change of 0.68 J/m², against a bar of 0.45 and 0.60 for predicting no change"}}, "warnings": ["A barrier below about 1 eV may be no barrier at all, since r²SCAN's Fermi level stops near its own conduction edge, which lies up to 0.8 eV below HSE06's."], "work_of_adhesion_J_per_m2": 0.26, "work_to_part_J_per_m2": 0.38, "work_to_part_before_sides_relax_J_per_m2": 0.49, "work_to_part_by_PET_MAD_J_per_m2": 0.57, "given_back_as_sides_relax_J_per_m2": {"film": 0.02, "ceramic": 0.09}, "contact_angle_degrees": 0, "metal_surface_energy_J_per_m2": 0.13, "ceramic_surface_energy_mean_of_both_faces_J_per_m2": 1.48, "first_layer_above_highest_ceramic_atom_angstrom": 2.33, "first_layer_to_nearest_ceramic_atom": {"K–O": {"least_angstrom": 2.64, "mean_angstrom": 2.79, "film_atoms": 7, "film_atoms_near_the_least": 7, "near_means_within_angstrom": 0.35}, "K–Zr": {"least_angstrom": 3.54, "mean_angstrom": 3.73, "film_atoms": 7, "film_atoms_near_the_least": 5, "near_means_within_angstrom": 0.35}}, "in_the_top_angstrom_of_a_cell_of_the_bare_face": "2 O and 2 Zr", "area_angstrom2": 136.3, "film_principal_strains": [0.0113, -0.0313], "angle_as_laid_between_film_shortest_in_plane_bond_and_face_shortest_repeat_degrees": 23.7, "k_mesh": [4, 2, 1], "electron_barrier_with_HSE06_edges_eV": 0.36, "ceramic_HSE06_gap_on_its_mesh_eV": 5.71, "barrier_range_over_the_middle_atoms_eV": 0.34, "barrier_definition": "The bulk's HSE06 conduction edge, lined up on the electrostatic potential at the slab's middle atoms, less the slab's r²SCAN+rVV10 Fermi level. The range is the span of those atoms' line-ups. That span is between single sites of a thin, relaxed slab, and isn't the mean's error. In 173 test designs the innermost atoms alone moved the mean by at most about 0.25 eV.", "bulk_HSE06_and_r2SCAN_edges_seconds_on_16_CPUs": 43, "structure_relaxed_by_PET_MAD": {"cell_angstrom": [[-6.321, 3.593, 0.0], [-6.321, -17.967, 0.0], [0.0, 0.0, 32.641]], "elements": ["O", "O", "O", "O", "O", "O", "O", "O", "O", "O", "O", "O", "Zr", "Zr", "Zr", "Zr", "Zr", "Zr", "Zr", "Zr", "Zr", "Zr", "Zr", "Zr", "O", "O", "O", "O", "O", "O", "O", "O", "O", "O", "O", "O", "O", "O", "O", "O", "O", "O", "O", "O", "O", "O", "O", "O", "Zr", "Zr", "Zr", "Zr", "Zr", "Zr", "Zr", "Zr", "Zr", "Zr", "Zr", "Zr", "O", "O", "O", "O", "O", "O", "O", "O", "O", "O", "O", "O", "O", "O", "O", "O", "O", "O", "O", "O", "O", "O", "O", "O", "Zr", "Zr", "Zr", "Zr", "Zr", "Zr", "Zr", "Zr", "Zr", "Zr", "Zr", "Zr", "O", "O", "O", "O", "O", "O", "O", "O", "O", "O", "O", "O", "K", "K", "K", "K", "K", "K", "K", "K", "K", "K", "K", "K", "K", "K", "K", "K", "K", "K", "K", "K", "K", "K", "K", "K", "K", "K", "K", "K"], "positions_angstrom": [[-7.342, -12.389, 5.5], [-7.342, -8.796, 5.5], [-7.342, -5.202, 5.5], [-7.342, -1.609, 5.5], [-7.342, -15.983, 5.5], [-1.021, -1.609, 5.5], [-10.836, -14.33, 5.751], [-10.836, -10.736, 5.751], [-4.515, -10.736, 5.751], [-4.515, -7.143, 5.751], [-4.515, 0.044, 5.751], [-4.515, -3.549, 5.751], [-11.81, -12.501, 6.36], [-5.489, -12.501, 6.36], [-5.489, -8.908, 6.36], [-5.489, -5.314, 6.36], [-5.489, 1.873, 6.36], [-5.489, -1.721, 6.36], [-8.568, -14.448, 6.455], [-8.568, -10.854, 6.455], [-8.568, -7.261, 6.455], [-8.568, -3.668, 6.455], [-2.247, -0.074, 6.455], [-2.247, -3.668, 6.455], [-9.403, -12.584, 7.049], [-9.403, -8.99, 7.049], [-9.403, -5.397, 7.049], [-3.082, -5.397, 7.049], [-9.403, -16.177, 7.049], [-3.082, -1.803, 7.049], [-6.687, -14.265, 7.276], [-6.687, -10.671, 7.276], [-6.687, -7.078, 7.276], [-6.687, -3.484, 7.276], [-0.366, 0.109, 7.276], [-6.687, 0.109, 7.276], [-11.578, -12.48, 8.438], [-5.256, -12.48, 8.438], [-5.256, -8.886, 8.438], [-5.256, -5.293, 8.438], [-5.256, 1.894, 8.438], [-5.256, -1.7, 8.438], [-8.82, -14.374, 8.737], [-8.82, -10.78, 8.737], [-8.82, -7.187, 8.737], [-8.82, -3.594, 8.737], [-2.499, -0.0, 8.737], [-2.499, -3.594, 8.737], [-9.674, -12.577, 9.327], [-9.674, -8.984, 9.327], [-3.353, -8.984, 9.327], [-3.353, -5.39, 9.327], [-3.353, 1.797, 9.327], [-3.353, -1.797, 9.327], [-6.514, -14.374, 9.327], [-6.514, -10.78, 9.327], [-6.514, -7.187, 9.327], [-6.514, -3.594, 9.327], [-0.192, 0.0, 9.327], [-6.514, -0.0, 9.327], [-7.419, -12.582, 10.036], [-7.382, -9.01, 10.029], [-7.354, -5.372, 10.067], [-7.407, -1.777, 10.069], [-7.342, -16.171, 10.071], [-1.069, -1.809, 10.049], [-10.927, -14.299, 10.232], [-10.989, -10.6, 10.268], [-4.601, -10.651, 10.255], [-4.622, -7.079, 10.232], [-4.633, 0.152, 10.273], [-4.687, -3.437, 10.264], [-9.618, -12.433, 11.402], [-9.492, -8.865, 11.459], [-3.183, -8.818, 11.472], [-3.296, -5.212, 11.412], [-9.459, -16.025, 11.498], [-3.225, -1.694, 11.413], [-6.735, -14.332, 11.874], [-6.653, -10.83, 11.746], [-6.715, -7.237, 11.69], [-6.758, -3.509, 11.911], [-0.311, -0.052, 11.73], [-6.671, 0.005, 11.874], [-7.786, -12.569, 12.219], [-7.576, -9.104, 12.189], [-7.562, -5.481, 12.225], [-7.8, -1.752, 12.252], [-7.524, -16.284, 12.213], [-1.381, -1.826, 12.205], [-10.724, -14.327, 12.321], [-10.799, -10.642, 12.314], [-4.346, -10.683, 12.315], [-4.45, -7.138, 12.302], [-4.407, 0.085, 12.334], [-4.52, -3.502, 12.322], [-11.668, -12.532, 13.093], [-5.128, -12.471, 13.2], [-5.343, -8.955, 13.069], [-5.418, -5.386, 13.035], [-5.189, 1.851, 13.186], [-5.077, -1.713, 13.219], [-8.955, -13.961, 13.374], [-8.803, -10.723, 13.226], [-8.762, -6.932, 13.308], [-2.685, -6.785, 13.342], [-2.408, 0.052, 13.239], [-2.561, -3.445, 13.267], [-9.631, -12.189, 15.465], [-13.855, -12.164, 16.261], [-11.743, -16.108, 15.974], [-16.03, -16.262, 15.445], [-15.579, -20.74, 15.945], [-20.105, -21.49, 15.895], [-11.659, -8.055, 15.928], [-8.678, -9.426, 19.428], [-13.15, -9.729, 19.816], [-11.245, -13.757, 19.695], [-15.836, -14.284, 19.713], [-13.998, -18.272, 19.507], [-18.5, -18.741, 19.183], [-16.794, -23.132, 19.498], [-9.963, -11.504, 23.393], [-14.478, -12.018, 23.393], [-12.672, -16.125, 23.393], [-17.187, -16.638, 23.393], [-15.381, -20.745, 23.393], [-19.896, -21.258, 23.393], [-11.769, -7.398, 23.393], [-8.609, -9.194, 27.141], [-13.124, -9.708, 27.141], [-11.318, -13.815, 27.141], [-15.833, -14.328, 27.141], [-14.027, -18.435, 27.141], [-18.542, -18.948, 27.141], [-16.736, -23.055, 27.141]]}, "structure_relaxed_by_DFT": {"cell_angstrom": [[-6.321, 3.593, 0.0], [-6.321, -17.967, 0.0], [0.0, 0.0, 32.641]], "elements": ["O", "O", "O", "O", "O", "O", "O", "O", "O", "O", "O", "O", "Zr", "Zr", "Zr", "Zr", "Zr", "Zr", "Zr", "Zr", "Zr", "Zr", "Zr", "Zr", "O", "O", "O", "O", "O", "O", "O", "O", "O", "O", "O", "O", "O", "O", "O", "O", "O", "O", "O", "O", "O", "O", "O", "O", "Zr", "Zr", "Zr", "Zr", "Zr", "Zr", "Zr", "Zr", "Zr", "Zr", "Zr", "Zr", "O", "O", "O", "O", "O", "O", "O", "O", "O", "O", "O", "O", "O", "O", "O", "O", "O", "O", "O", "O", "O", "O", "O", "O", "Zr", "Zr", "Zr", "Zr", "Zr", "Zr", "Zr", "Zr", "Zr", "Zr", "Zr", "Zr", "O", "O", "O", "O", "O", "O", "O", "O", "O", "O", "O", "O", "K", "K", "K", "K", "K", "K", "K", "K", "K", "K", "K", "K", "K", "K", "K", "K", "K", "K", "K", "K", "K", "K", "K", "K", "K", "K", "K", "K"], "positions_angstrom": [[-7.342, -12.389, 5.5], [-7.342, -8.796, 5.5], [-7.342, -5.202, 5.5], [-7.342, -1.609, 5.5], [-7.342, -15.983, 5.5], [-1.021, -1.609, 5.5], [-10.836, -14.33, 5.751], [-10.836, -10.736, 5.751], [-4.515, -10.736, 5.751], [-4.515, -7.143, 5.751], [-4.515, 0.044, 5.751], [-4.515, -3.549, 5.751], [-11.81, -12.501, 6.36], [-5.489, -12.501, 6.36], [-5.489, -8.908, 6.36], [-5.489, -5.314, 6.36], [-5.489, 1.873, 6.36], [-5.489, -1.721, 6.36], [-8.568, -14.448, 6.455], [-8.568, -10.854, 6.455], [-8.568, -7.261, 6.455], [-8.568, -3.668, 6.455], [-2.247, -0.074, 6.455], [-2.247, -3.668, 6.455], [-9.403, -12.584, 7.049], [-9.403, -8.99, 7.049], [-9.403, -5.397, 7.049], [-3.082, -5.397, 7.049], [-9.403, -16.177, 7.049], [-3.082, -1.803, 7.049], [-6.687, -14.265, 7.276], [-6.687, -10.671, 7.276], [-6.687, -7.078, 7.276], [-6.687, -3.484, 7.276], [-0.366, 0.109, 7.276], [-6.687, 0.109, 7.276], [-11.578, -12.48, 8.438], [-5.256, -12.48, 8.438], [-5.256, -8.886, 8.438], [-5.256, -5.293, 8.438], [-5.256, 1.894, 8.438], [-5.256, -1.7, 8.438], [-8.82, -14.374, 8.737], [-8.82, -10.78, 8.737], [-8.82, -7.187, 8.737], [-8.82, -3.594, 8.737], [-2.499, 0.0, 8.737], [-2.499, -3.594, 8.737], [-9.674, -12.577, 9.327], [-9.674, -8.984, 9.327], [-3.353, -8.984, 9.327], [-3.353, -5.39, 9.327], [-3.353, 1.797, 9.327], [-3.353, -1.797, 9.327], [-6.514, -14.374, 9.327], [-6.514, -10.78, 9.327], [-6.514, -7.187, 9.327], [-6.514, -3.594, 9.327], [-0.192, 0.0, 9.327], [-6.514, 0.0, 9.327], [-7.389, -12.572, 9.944], [-7.386, -8.992, 9.946], [-7.377, -5.388, 9.964], [-7.381, -1.789, 9.956], [-7.379, -16.168, 9.97], [-1.075, -1.788, 9.95], [-10.955, -14.289, 10.209], [-10.948, -10.68, 10.22], [-4.615, -10.677, 10.214], [-4.614, -7.092, 10.216], [-4.632, 0.118, 10.225], [-4.633, -3.507, 10.198], [-9.532, -12.524, 11.379], [-9.498, -8.871, 11.393], [-3.17, -8.876, 11.397], [-3.188, -5.253, 11.388], [-9.505, -16.031, 11.402], [-3.224, -1.702, 11.372], [-6.786, -14.361, 11.719], [-6.75, -10.808, 11.69], [-6.772, -7.228, 11.648], [-6.779, -3.582, 11.678], [-0.418, -0.018, 11.696], [-6.797, 0.014, 11.709], [-7.701, -12.614, 12.278], [-7.632, -9.081, 12.249], [-7.599, -5.476, 12.223], [-7.648, -1.842, 12.254], [-7.626, -16.249, 12.219], [-1.388, -1.834, 12.26], [-10.741, -14.321, 12.297], [-10.772, -10.696, 12.278], [-4.368, -10.712, 12.276], [-4.415, -7.158, 12.285], [-4.437, 0.065, 12.291], [-4.452, -3.56, 12.26], [-11.608, -12.518, 12.995], [-5.228, -12.5, 13.038], [-5.298, -8.96, 12.959], [-5.363, -5.387, 12.922], [-5.277, 1.826, 13.047], [-5.3, -1.757, 12.994], [-8.958, -14.161, 13.324], [-8.928, -10.702, 13.176], [-8.839, -7.0, 13.248], [-2.606, -6.952, 13.24], [-2.588, 0.127, 13.188], [-2.668, -3.374, 13.255], [-9.842, -12.051, 15.414], [-14.475, -11.958, 15.717], [-12.266, -16.187, 15.754], [-16.485, -16.422, 15.448], [-15.341, -20.748, 15.813], [-20.233, -21.508, 15.722], [-11.797, -7.903, 15.683], [-8.627, -9.365, 19.415], [-13.112, -9.798, 19.51], [-11.285, -13.821, 19.454], [-15.758, -14.349, 19.491], [-13.923, -18.436, 19.469], [-18.481, -18.941, 19.262], [-16.754, -23.16, 19.449], [-9.959, -11.514, 23.3], [-14.474, -12.028, 23.3], [-12.668, -16.134, 23.3], [-17.183, -16.648, 23.3], [-15.377, -20.755, 23.3], [-19.892, -21.268, 23.3], [-11.765, -7.408, 23.3], [-8.605, -9.204, 27.049], [-13.12, -9.718, 27.049], [-11.314, -13.824, 27.049], [-15.829, -14.338, 27.049], [-14.023, -18.445, 27.049], [-18.538, -18.958, 27.049], [-16.732, -23.065, 27.049]]}, "work_of_adhesion_is_capped": "The calculated work to part is larger than the metal's own work of cohesion, so the work of adhesion is the latter. The work to part is the interface's, and a margin of under about 0.1 J/m² doesn't settle which would break first.", "run_times": ["search of a film's placings with PET-MAD (136 atoms): 153 s on 16 vCPUs (AMD EPYC).", "r²SCAN+rVV10 relaxation of a slab, 5 runs (28 to 136 atoms): 54 to 2,590 s each on 16 vCPUs (AMD EPYC, Intel Xeon).", "r²SCAN+rVV10 levels of a slab (136 atoms): 361 s on 16 vCPUs (Intel Xeon)."]}